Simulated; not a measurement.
{"material": "amorphous GaInO₃ on SiGe₃", "family": "amorphous insulators on silicon, germanium and other cubic channels", "design": {"channel": "SiGe3", "host": "Ga", "guest": "In", "share": 0.5, "nitrogen": 0}, "what": "band alignment of amorphous GaInO₃ and SiGe₃(001), as the mean of 10 stacks", "method": "A stack is periodic, with two abrupt interfaces on SiGe₃(001), and has no native oxide, interlayer, hydrogen or fixed charge. The insulator has just enough extra anions to take the electrons of the faces' cut bonds. The channel is an unstrained, ordered cell of eight atoms, and not a random alloy. The insulator was melted and quenched between the faces by the learned potential PET-MAD, with every mass set to 25 u, under restraints that keep the channel whole, its back bonds free of anions, the anions apart and the film unpolarised. Then r²SCAN relaxed it for up to about eight steps at one k-point, with the channel's inner planes held, and lined up the two sides by the potentials at their atoms. The insulator's edges are medians over 6 cells of the glass alone, which PET-MAD quenched and r²SCAN relaxed. They are from PBE0 with 1/ε∞ of exact exchange, in one snapshot of PET-MAD's zero-point and 300 K vibrations. The channel's edges are HSE06's at r²SCAN's lattice, with the valence edge raised as spin–orbit coupling raises r²SCAN's. The code is our DFT code, but for the channel's lattice and spin–orbit shift and the glass's ε∞, which are VASP's. The optical permittivity is from r²SCAN in VASP.", "check_against_measurements": {"summary": "This method failed its check, against internal photoemission from one group on 12 channels and photoemission from seven groups on silicon. Between channels, a change in the insulator's conduction edge over the channel's valence edge was 0.68 eV off (root mean square), where 0.5 was allowed and predicting no change gives 0.70. A change of insulator was 0.69 eV off for electrons, against 0.64, and 0.87 for holes, against 0.92. Without silica, both were about twice as far off as predicting no change. Against internal photoemission, the conduction edges of insulators other than silica lay 0.5 eV too low on silicon, on average, and 0.5 eV too high on germanium. Barriers for holes were 0.7 eV too high on average, and Al₂O₃'s and HfO₂'s on silicon 0.9 to 2.3 eV too high. Nine of the alloy channels weren't compared, SiGe among them. The channel's gap, which the barrier for electrons subtracts, is unchecked, as are the density, the permittivity and the bonds.", "properties": {}}, "caveats": ["The potential feels no long-range field, and it sets where the ions near the interface end up, and so the interface's dipole. Melting eight pairs again in r²SCAN moved their mean barriers by up to 0.7 eV, and the standard errors leave that out.", "A stack has a gap if r²SCAN gives it over 0.3 eV at its one k-point. The others are averaged in, and the mean is unsound if they are the majority.", "By our own rule, a cell is partly crystallised if its cations' strongest Bragg peak is over half a perfect crystal's. Glassy ones have 0.15 to 0.4 of it, and some lie between.", "The hybrid's gaps of these glasses can miss those of real films by about 2 eV either way. Silica's is 9.9 eV against a measured 8.9 (Afanas'ev and Stesmans, 2000)."], "percent_of_stacks_with_a_gap": 10.0, "channel_gap_ev": 0.817, "values": {"electron_barrier_ev": null, "hole_barrier_ev": null, "insulator_gap_ev": 3.382, "density_g_cm3": 5.924, "optical_permittivity": 3.96}, "standard_errors_of_sampling": {"electron_barrier_ev": 0.066, "hole_barrier_ev": 0.071, "insulator_gap_ev": 0.073, "density_g_cm3": 0.048, "optical_permittivity": 0.035}, "standard_deviation_between_stacks_ev": 0.176, "with_the_glass_edges_from": {"r2scan": {"electron_barrier_ev": null, "hole_barrier_ev": null}, "hse06": {"electron_barrier_ev": null, "hole_barrier_ev": null}, "dielectric_dependent_pbe0_at_rest": {"electron_barrier_ev": null, "hole_barrier_ev": null}}, "partly_crystallised_but_counted_with_the_rest": {"stacks": "0 of 10", "cells_of_the_glass": "0 of 6"}, "definitions": "The barrier for holes is the channel's valence edge less the insulator's, and that for electrons is the insulator's conduction edge less the channel's. By our own rule, the glass's valence edge passes over one filled level for every 20 anions, which in oxides usually puts it 0.2 to 0.7 eV under the highest, and with nitrogen can put it further. Its conduction edge passes over up to as many empty levels that are spread over fewer than ten atoms.", "notes_on_the_results": {"why_null": "Most of this design's stacks have no gap, so charge can cross their interfaces and pin the line-up. The mean barriers are left null, as are those of each stack with no gap."}, "run_times": ["r²SCAN and HSE06 on the channel's crystal in our DFT code (8 atoms): 227 s on 16 vCPUs (AMD EPYC).", "melt, quench and vibrations of the glass with PET-MAD, 6 runs (120 atoms): 2,327 to 3,367 s each on 4 vCPUs (AMD EPYC).", "r²SCAN relaxation of the glass in our DFT code, 6 runs (120 atoms): 232 to 1,152 s each on 16 vCPUs (Intel Xeon).", "levels of the glass in our DFT code, once with HSE06 and twice with dielectric-dependent PBE0, 6 runs (120 atoms): 432 to 742 s each on 16 vCPUs (AMD EPYC, Intel Xeon).", "melt and quench of the insulator on the channel with PET-MAD, 10 runs (249 atoms): 565 to 1,381 s each on 16 vCPUs (AMD EPYC, Intel Xeon).", "r²SCAN relaxation of the stack in our DFT code, 10 runs (249 atoms): 275 to 1,226 s each on 16 vCPUs (AMD EPYC, Intel Xeon)."]}